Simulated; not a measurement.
{"formula": "LaPtTl", "space_group": "P-62m", "property": "Bader charges", "method": {"name": "r²SCAN, with Bader's analysis of the density", "program": "our DFT code", "known_error": "In our tests on over 100 crystals, our DFT code's and VASP's mean charges of an element differed by 0.01 e in the median, and by about 0.3 e at most, in perchlorates, where our DFT code's match a calculation with all the electrons."}, "notes": ["Sites are numbered by element in the order of the structure's list, and are given only where an element's atoms differ by 0.05 e or more.", "A Bader charge is not an oxidation state: in a salt it's usually smaller, and in an alloy it also counts how the atoms share the space.", "Our own script averages the atoms' charges, and gives any maximum of the density on a bond between two like atoms of a non-metal or metalloid to those atoms.", "Electrons between the atoms, as in an electride, count as an atom's unless the density has a maximum there.", "The values leave out spin–orbit coupling."], "caution": "The crystal's structure or ground state is in some doubt; see the notes after the results.", "structure": {"cell": {"a": 7.938, "c": 4.049}, "sites": [["La", "3f", 0.4084, 0, 0], ["Pt", "1a", 0, 0, 0], ["Pt", "2d", "1/3", "2/3", 0.5], ["Tl", "3g", 0.7444, 0, 0.5]], "relaxed_in": "r²SCAN", "starting_structure": "a calculated one from the Alexandria database"}, "values": {"mean_charges_e": {"La": 1.54, "Pt": -1.35, "Tl": -0.19}, "charges_of_unlike_sites_e": {"Pt1": -1.09, "Pt2": -1.48}, "mean_basin_volumes_Å3": {"La": 21.9, "Pt": 26.8, "Tl": 25.0}}, "ground_state": {"method": "r²SCAN", "program": "our DFT code", "energy_above_hull_meV_per_atom": 0, "magnetic_order": "none"}, "notes_on_the_results": {"notes": ["The remaining notes are on the crystal's structure and ground state.", "Learned potentials relaxed some other structures of this formula and put them higher, and DFT didn't calculate them, so one may still be lower."]}, "run_times": {"this_property": ["Our DFT code, r²SCAN single point with Bader charges (9 atoms, 588 k-points): 67 s on 4 vCPUs (Intel Xeon)."]}}